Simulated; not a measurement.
{"material": "amorphous SiO₂/largely crystalline HfO₂ with an oxide layer of 75% Y and 25% La", "family": "dipole layers between amorphous silica and largely crystalline hafnia", "design": {"dopant": "Y", "codopant": "La", "share": 25}, "added_cations_1e14_per_cm2": {"La": 1.81, "Y": 5.44}, "method": "Learned potentials made this structure. NEP89 quenched the two films, and PET-MAD relaxed them, and then, with every mass set to 25 u, melted the middle of the stack at 5000 K, held it at 3200 K for 4.5 ps, cooled it to 1400 K in 9 ps and then to 100 K, and relaxed it. r²SCAN at 500 eV (PAW, Γ point, dipole correction) then relaxed it for up to 12 steps, towards 0.12 eV/Å. Atoms tagged 0 stayed where the potentials put them, and those tagged 2 moved as one body. The undoped stacks' and crystalline oxides' values were calculated beforehand in the DFT code, with the same PAW files. A threshold shift is the vacuum step of a blank, which is the same stack with a layer of HfO₂, less this stack's.", "check_against_measurements": "This method missed its check: for six elements, differences between mean shifts were 0.32 V off, where 0.25 was allowed and predicting no change gives 0.44. That supports a large change's direction, and not its size. The other quantities are unchecked. Measured with Y alone, in other stacks: −0.14 V for 0.1 nm of its oxide, and −0.22 V for 0.7 nm (Zheng et al., IEEE Transactions on Electron Devices, 2022).", "limits": "There is no silicon channel, gate metal or fixed charge, and the layer was put at the interface by hand. The potentials have no explicit long-range electrostatics. PET-MAD's energies favour large dipoles more than r²SCAN's do, so it probably exaggerates differences between layers. The slab's free faces can set its gap. The melt's height is fixed by an assumed volume for each oxide, which the added thickness mostly repeats.", "note": "This is one small glass. Its step scatters from glass to glass by 0.6 to 1.2 V, depending on the layer, so only the mean of many is a prediction. A state's shares are as the DFT code divides it among the atoms, and another division would give other shares.", "zero_of_the_shifts": "The blank only adds HfO₂ to HfO₂, which should shift nothing, yet its vacuum step lies 0.26 ± 0.05 V from that of the stack with no layer, for an unknown cause. So the zero of these shifts is unsure by about that much, and those from the blank were mostly more negative than the measured ones.", "threshold_shift_of_all_cells_V": {"mean": -0.357, "standard_error": 0.072, "cells": 128, "mean_from_the_stack_with_no_layer": -0.092}, "r2SCAN": {"vacuum_step_hafnia_less_silica_eV": -1.64, "slab_gap_eV": 4.411, "highest_filled_state_shares": {"O": 0.95, "Si": 0.04, "Hf": 0.0, "Y": 0.02, "La": 0.0}, "lowest_empty_state_shares": {"O": 0.37, "Si": 0.0, "Hf": 0.42, "Y": 0.01, "La": 0.19}, "threshold_shift_V": -0.255, "largest_force_left_eV_per_angstrom": 0.352, "dopants": {"La": {"effective_coordination_number": 6.62, "oxygen_bond_angstrom": 2.45, "share_of_its_oxygens_on_Si": 0.21, "share_of_its_oxygens_on_Hf": 0.79}, "Y": {"effective_coordination_number": 4.64, "oxygen_bond_angstrom": 2.238, "share_of_its_oxygens_on_Si": 0.79, "share_of_its_oxygens_on_Hf": 0.38}}, "Si_O_Si_bridges": 37, "oxygens_on_one_Si": 22, "O_O_bonds": 0}, "structure_from_the_learned_potentials": {"cell_angstrom": [10.5, 10.5, 29.0], "elements": "O O O O Si Si O Si Si Si Si O O Si O O O O Si O O O Si O O O Si Si O Si Si Si Si O O O O Si O O O Si O Si O O O O Si O O O O O O Si Si O Si O O O O O Si O O O O Si O O Hf O O O O O O O O O O O O O O Hf O Hf O Hf O O Hf O O O O O Hf Hf O Hf O O O O O Hf O Hf Hf Hf O Hf O Hf O Hf O O O O O O Hf Hf Hf O Hf O O O Hf Hf Hf O O O O Hf Hf O O Y O O O O Y O Y O Y La O O Y O O La O Y", "tags": "11100110101111110100100100100100010101110111101110000011010011101010010111211112112221122211221212112121222222211222121212121112221211212112111211111111111111111111", "positions_angstrom": [[1.831, 4.356, 11.145], [2.266, 7.322, 12.793], [9.557, 4.178, 13.752], [1.158, 9.436, 7.209], [10.282, 9.322, 8.015], [9.611, 8.235, 13.887], [3.612, 9.877, 12.678], [3.871, 9.848, 6.524], [8.012, 3.682, 13.783], [7.702, 5.45, 6.475], [3.944, 0.133, 9.414], [4.797, 9.458, 10.155], [7.919, 2.535, 12.633], [9.762, 7.493, 16.639], [4.732, 8.476, 14.458], [5.632, 3.2, 11.449], [6.388, 6.367, 6.276], [1.14, 9.488, 11.697], [8.786, 3.986, 8.868], [4.925, 8.612, 6.354], [10.227, 4.59, 9.423], [4.45, 1.598, 8.845], [5.206, 7.167, 7.036], [0.011, 1.392, 11.078], [5.641, 7.363, 8.601], [8.546, 9.056, 5.435], [2.818, 4.615, 15.18], [4.771, 2.083, 7.332], [7.656, 3.997, 5.74], [1.208, 5.174, 9.862], [1.164, 9.407, 5.597], [3.706, 4.853, 7.932], [9.131, 0.048, 5.838], [4.681, 4.812, 9.205], [3.899, 6.18, 6.996], [7.981, 3.413, 10.157], [9.299, 10.493, 7.468], [7.06, 2.545, 11.206], [6.97, 0.957, 10.781], [3.492, 3.311, 15.891], [9.624, 7.906, 7.555], [10.249, 10.343, 10.986], [1.113, 6.771, 10.406], [7.299, 9.965, 11.343], [7.138, 8.708, 10.331], [0.422, 7.996, 5.189], [2.806, 0.575, 10.48], [5.305, 6.956, 11.269], [5.662, 8.031, 10.086], [3.931, 3.467, 7.1], [6.352, 2.299, 7.199], [4.395, 0.877, 6.288], [0.125, 0.099, 5.132], [2.744, 9.601, 5.339], [8.873, 9.925, 11.714], [2.408, 0.193, 12.0], [9.46, 7.758, 5.919], [10.148, 7.531, 12.501], [7.792, 2.586, 6.546], [8.871, 6.288, 5.699], [8.102, 7.767, 14.098], [6.775, 4.718, 13.621], [10.054, 9.762, 14.078], [8.246, 1.367, 5.556], [4.995, 9.859, 13.513], [8.867, 2.793, 7.757], [1.948, 1.386, 12.932], [2.251, 5.004, 8.63], [7.91, 5.144, 8.081], [1.09, 7.646, 11.792], [3.472, 9.816, 8.111], [10.374, 9.537, 9.589], [10.048, 4.067, 15.882], [3.344, 4.314, 18.318], [1.692, 9.371, 23.865], [3.386, 9.37, 20.178], [0.7, 5.877, 19.83], [0.075, 7.534, 15.153], [5.889, 5.936, 19.357], [6.935, 5.873, 23.868], [3.228, 7.658, 18.231], [6.29, 5.889, 16.118], [2.007, 7.621, 22.049], [9.75, 9.376, 23.816], [9.746, 5.88, 23.823], [8.247, 7.448, 18.516], [0.573, 2.437, 19.688], [5.787, 0.623, 23.437], [4.537, 4.13, 21.855], [8.379, 5.876, 22.346], [5.969, 9.416, 20.027], [4.777, 7.702, 19.647], [4.537, 0.623, 21.85], [7.262, 4.125, 22.052], [7.282, 5.697, 17.839], [7.261, 0.624, 22.052], [3.446, 5.95, 20.187], [4.493, 5.883, 23.813], [8.992, 8.944, 16.707], [1.326, 4.245, 14.641], [5.791, 4.125, 23.44], [4.755, 0.672, 19.797], [7.261, 7.625, 22.055], [4.727, 4.147, 19.716], [2.01, 0.623, 22.048], [9.789, 0.624, 21.862], [9.749, 2.374, 23.817], [6.936, 9.375, 23.868], [2.007, 4.127, 22.043], [3.125, 9.372, 22.332], [4.494, 9.376, 23.805], [10.054, 0.631, 19.738], [2.047, 9.337, 18.509], [0.544, 0.623, 23.443], [9.788, 4.127, 21.863], [5.786, 7.624, 23.441], [0.678, 4.45, 17.665], [0.545, 4.124, 23.444], [0.633, 9.209, 19.934], [0.542, 7.622, 23.446], [0.768, 0.367, 18.076], [1.691, 5.869, 23.866], [8.659, 9.388, 20.185], [1.692, 2.376, 23.859], [6.054, 3.782, 17.819], [3.469, 2.362, 20.15], [7.366, 2.32, 18.59], [3.127, 5.874, 22.335], [8.377, 9.375, 22.344], [4.494, 2.375, 23.804], [9.978, 4.162, 19.686], [6.935, 2.374, 23.864], [8.586, 3.996, 18.115], [0.08, 2.22, 16.098], [8.379, 2.374, 22.343], [9.855, 7.495, 19.803], [3.126, 2.376, 22.33], [3.451, 0.406, 18.213], [8.621, 2.383, 20.21], [9.789, 7.621, 21.862], [8.695, 5.754, 20.258], [2.142, 5.888, 18.368], [7.435, 9.386, 18.526], [4.536, 7.623, 21.852], [5.96, 2.4, 19.997], [6.262, 6.817, 14.022], [5.177, 0.558, 14.555], [4.002, 5.159, 14.161], [8.641, 0.679, 18.236], [6.137, 0.651, 18.047], [5.627, 3.88, 15.566], [7.915, 3.252, 15.382], [0.637, 3.004, 12.459], [0.458, 7.539, 17.817], [2.442, 7.7, 14.9], [2.075, 2.407, 17.829], [2.545, 5.921, 16.197], [9.073, 6.012, 16.535], [10.431, 0.056, 16.017], [2.149, 9.438, 16.258], [6.332, 9.626, 12.627], [4.708, 9.949, 16.49], [5.834, 8.322, 17.786], [4.375, 4.884, 11.242]]}, "structure_after_r2SCAN": {"cell_angstrom": [10.5, 10.5, 29.0], "elements": "O O O O Si Si O Si Si Si Si O O Si O O O O Si O O O Si O O O Si Si O Si Si Si Si O O O O Si O O O Si O Si O O O O Si O O O O O O Si Si O Si O O O O O Si O O O O Si O O Hf O O O O O O O O O O O O O O Hf O Hf O Hf O O Hf O O O O O Hf Hf O Hf O O O O O Hf O Hf Hf Hf O Hf O Hf O Hf O O O O O O Hf Hf Hf O Hf O O O Hf Hf Hf O O O O Hf Hf O O Y O O O O Y O Y O Y La O O Y O O La O Y", "tags": "11100110101111110100100100100100010101110111101110000011010011101010010111211112112221122211221212112121222222211222121212121112221211212112111211111111111111111111", "positions_angstrom": [[1.893, 4.357, 11.096], [2.516, 7.153, 12.393], [9.934, 3.822, 13.675], [1.158, 9.436, 7.209], [10.282, 9.322, 8.015], [9.968, 8.298, 13.801], [3.754, 9.589, 12.691], [3.871, 9.848, 6.524], [8.376, 3.387, 13.711], [7.702, 5.45, 6.475], [4.027, 0.112, 9.408], [4.906, 9.432, 10.116], [8.054, 2.336, 12.53], [10.441, 7.532, 16.48], [5.251, 8.245, 14.172], [5.712, 3.241, 11.506], [6.388, 6.367, 6.276], [1.33, 9.377, 11.569], [8.786, 3.986, 8.868], [4.925, 8.612, 6.354], [10.241, 4.53, 9.396], [4.45, 1.598, 8.845], [5.206, 7.167, 7.036], [0.345, 1.34, 11.082], [5.641, 7.363, 8.601], [8.546, 9.056, 5.435], [3.341, 4.648, 14.729], [4.771, 2.083, 7.332], [7.656, 3.997, 5.74], [1.202, 5.13, 9.824], [1.164, 9.407, 5.597], [3.706, 4.853, 7.932], [9.131, 0.048, 5.838], [4.708, 4.833, 9.177], [3.899, 6.18, 6.996], [7.992, 3.464, 10.166], [9.299, 10.493, 7.468], [7.106, 2.545, 11.18], [7.002, 1.004, 10.6], [4.018, 3.321, 15.354], [9.624, 7.906, 7.555], [10.437, 10.329, 10.962], [1.056, 6.738, 10.219], [7.462, 10.037, 11.103], [7.321, 8.812, 10.048], [0.422, 7.996, 5.189], [3.036, 0.575, 10.62], [5.695, 6.98, 11.247], [5.856, 8.068, 10.02], [3.931, 3.467, 7.1], [6.352, 2.299, 7.199], [4.395, 0.877, 6.288], [0.125, 0.099, 5.132], [2.744, 9.601, 5.339], [8.994, 10.024, 11.581], [2.572, -0.009, 12.049], [9.46, 7.758, 5.919], [10.327, 7.5, 12.401], [7.792, 2.586, 6.546], [8.871, 6.288, 5.699], [8.459, 7.881, 14.125], [7.322, 4.612, 13.524], [10.359, 9.844, 13.781], [8.246, 1.367, 5.556], [5.257, 9.693, 13.318], [8.867, 2.793, 7.757], [2.079, 1.022, 13.168], [2.251, 5.004, 8.63], [7.91, 5.144, 8.081], [1.218, 7.563, 11.599], [3.472, 9.816, 8.111], [10.487, 9.539, 9.566], [10.663, 4.026, 15.75], [4.303, 4.307, 17.808], [2.627, 9.342, 23.452], [4.274, 9.342, 19.774], [1.662, 5.84, 19.462], [0.654, 7.694, 14.89], [6.818, 5.902, 19.136], [7.87, 5.843, 23.454], [4.21, 7.646, 17.803], [6.799, 5.947, 15.769], [2.942, 7.591, 21.635], [10.685, 9.346, 23.402], [10.681, 5.851, 23.409], [9.428, 7.42, 17.991], [1.472, 2.419, 19.292], [6.722, 0.594, 23.023], [5.472, 4.101, 21.442], [9.314, 5.847, 21.932], [6.837, 9.382, 19.558], [5.694, 7.636, 19.305], [5.472, 0.594, 21.437], [8.197, 4.096, 21.639], [7.932, 5.923, 17.379], [8.196, 0.595, 21.638], [4.344, 5.902, 19.766], [5.428, 5.854, 23.4], [9.852, 9.109, 16.452], [1.798, 4.349, 14.325], [6.726, 4.095, 23.026], [5.656, 0.615, 19.352], [8.196, 7.596, 21.641], [5.631, 4.1, 19.302], [2.945, 0.594, 21.635], [10.724, 0.595, 21.448], [10.684, 2.345, 23.403], [7.87, 9.346, 23.454], [2.942, 4.098, 21.629], [4.06, 9.343, 21.918], [5.429, 9.346, 23.392], [10.978, 0.635, 19.334], [2.915, 9.3, 18.069], [1.479, 0.593, 23.03], [10.723, 4.098, 21.45], [6.721, 7.595, 23.027], [1.532, 4.432, 17.337], [1.48, 4.094, 23.03], [1.552, 9.203, 19.542], [1.477, 7.592, 23.033], [1.652, 0.342, 17.657], [2.626, 5.84, 23.453], [9.568, 9.332, 19.786], [2.626, 2.347, 23.446], [6.919, 3.907, 17.546], [4.366, 2.34, 19.7], [8.254, 2.324, 18.114], [4.062, 5.845, 21.921], [9.312, 9.345, 21.931], [5.429, 2.346, 23.391], [10.846, 4.152, 19.262], [7.87, 2.345, 23.45], [9.482, 3.976, 17.633], [0.796, 2.198, 15.805], [9.314, 2.345, 21.929], [10.885, 7.446, 19.438], [4.061, 2.347, 21.916], [4.361, 0.325, 17.749], [9.501, 2.439, 19.777], [10.724, 7.592, 21.448], [9.635, 5.765, 19.849], [3.06, 5.865, 17.949], [8.445, 9.398, 18.134], [5.471, 7.594, 21.439], [6.858, 2.328, 19.529], [6.806, 6.738, 13.499], [5.469, 0.344, 14.39], [4.354, 5.27, 13.599], [9.524, 0.705, 17.93], [7.049, 0.539, 17.595], [6.146, 3.94, 15.454], [8.181, 2.919, 15.271], [1.047, 2.872, 12.478], [1.372, 7.507, 17.432], [3.001, 7.618, 14.447], [2.943, 2.357, 17.437], [3.256, 5.907, 15.818], [9.772, 6.03, 16.097], [11.406, 0.052, 15.477], [2.951, 9.324, 15.874], [6.535, 9.556, 12.358], [5.633, 9.554, 16.222], [7.014, 7.94, 17.506], [4.469, 4.967, 11.23]]}, "run_times": ["melt and quench of 2 cells with the learned potential PET-MAD, 64 runs (164 atoms): 2,254 to 5,238 s each on 4 vCPUs (AMD EPYC, Intel Xeon).", "r²SCAN relaxation, 128 runs (164 atoms): 128 to 759 s each on 16 vCPUs (AMD EPYC, Intel Xeon).", "HSE06 single point, 4 runs (164 atoms): 476 to 512 s each on 16 vCPUs (AMD EPYC)."]}